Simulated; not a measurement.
{"formula": "La2ScIr4As3", "space_group": "P-4m2", "property": "Bader charges", "method": {"name": "r²SCAN, with Bader's analysis of the density", "program": "our DFT code", "known_error": "In our tests on over 100 crystals, our DFT code's and VASP's mean charges of an element differed by 0.01 e in the median, and by about 0.3 e at most, in perchlorates, where our DFT code's match a calculation with all the electrons."}, "notes": ["Sites are numbered by element in the order of the structure's list, and are given only where an element's atoms differ by 0.05 e or more.", "A Bader charge is not an oxidation state: in a salt it's usually smaller, and in an alloy it also counts how the atoms share the space.", "Our own script averages the atoms' charges, and gives any maximum of the density on a bond between two like atoms of a non-metal or metalloid to those atoms.", "Electrons between the atoms, as in an electride, count as an atom's unless the density has a maximum there.", "The values leave out spin–orbit coupling."], "values": {"mean_charges_e": {"La": 1.57, "Sc": 1.52, "Ir": -0.96, "As": -0.28}, "charges_of_unlike_sites_e": {"Ir1": -0.57, "Ir2": -0.57, "Ir3": -1.34, "As1": -0.57, "As2": -0.13}, "mean_basin_volumes_Å3": {"La": 20.2, "Sc": 10.6, "Ir": 21.8, "As": 17.4}}, "structure": {"cell": {"a": 4.15, "c": 11.075}, "sites": [["La", "2g", 0, 0.5, 0.2625], ["Sc", "1a", 0, 0, 0], ["Ir", "1c", 0.5, 0.5, 0.5], ["Ir", "1d", 0, 0, 0.5], ["Ir", "2g", 0, 0.5, 0.8517], ["As", "1b", 0.5, 0.5, 0], ["As", "2g", 0, 0.5, 0.6297]], "relaxed_in": "r²SCAN", "starting_structure": "a calculated one from the Alexandria database"}, "ground_state": {"method": "r²SCAN", "program": "our DFT code", "energy_above_hull_meV_per_atom": 134, "magnetic_order": "none"}, "run_times": {"this_property": ["Our DFT code, r²SCAN single point with Bader charges (10 atoms, 432 k-points): 43 s on 4 vCPUs (AMD EPYC)."]}}